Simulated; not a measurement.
{"title": "On InF₃(01-12), one In atom takes 2 H in exchange for the surface's halide", "sort": "ligand exchange", "process": "A model of a step in thermal atomic layer etching. Materials and reagents are varied systematically, so this pair needn't be a known or workable etch.", "surface": "InF₃(01-12). The reacting atom is one of the top In atoms, chosen for its low coordination. It starts with 6 F as neighbours, of which no F is terminal.", "notation": "Each energy is that of its equation's right side less the left, so it's negative where energy is released. What isn't in square brackets is a gas.", "series": [{"series": "On fluorides and fluorinated surfaces, a metal atom takes 2 H in exchange for the surface's halide", "what_changes": "the surface", "here": "InF₃(01-12)"}, {"series": "On InF₃(01-12), one In atom takes 2 of an anionic ligand in exchange for the surface's halide", "what_changes": "the ligand", "here": "H"}, {"series": "On InF₃(01-12), one In atom takes one H after another", "what_changes": "their number", "here": 2}], "method": {"slab": "The slab was cut from the crystal, at r²SCAN+rVV10's lattice, as a stoichiometric and nonpolar one whose ending the learned potential PET-MAD chose. Both its sides were relaxed in r²SCAN+rVV10 before its lowest atoms were held. As it relaxed, the face rebuilt itself, so that its top octahedra share edges in pairs, and none has a terminal F. For this record DFT relaxed all but the 24 held atoms of the slab's 96 (In₂₄F₇₂), in a periodic cell of 11.46 by 11.74 Å at 61° (1.17 nm²) that is 30 Å high.", "dft": "Plane-wave PAW DFT in our DFT code, with a cutoff of 570 eV (around which the plane waves fade out), the Γ point alone, Gaussian smearing of 0.02 eV and a dipole correction. Each gas is one molecule in a box, at the same cutoff. Structures were converged on r²SCAN+rVV10's own forces, to 0.03 eV/Å unless a doubt says otherwise, by our optimiser, in which a learned potential only chooses the next point. Each energy is then a single point with a search for lower electronic states, magnetic ones included. The values in HSE06-D3(BJ), rev-vdW-DF2, RPBE and ωB97M-V are such single points on r²SCAN+rVV10's structures, and not those methods' own minima or saddles. RPBE has no dispersion term, so can put a state that dispersion binds, as it does a large adsorbed molecule, far too high.", "search": "Each changed surface was searched with the potential PET-MAD-S 1.6, learned from r²SCAN without spin, with D3(BJ) added, in 144 to 480 relaxations from random starts, short hot dynamics, ligands placed anew and hops of anions. Only forms in which every ligand is whole and bonded to the reacting atom, and no other metal atom has moved by over 1.6 Å, were counted. Those counts include a deeper search, from new starts and with more moves of anions, for the surface with 2 H on its In atom and 2 F fewer and the surface without its In atom and 3 F. The vacancy was also searched without the limit on moves, which found nothing over 0.1 eV below the given form. More starts were then made from these states' forms and their relatives' (with other ligands, or more or fewer, on this slab or a like one), and most were first relaxed and ranked with a second learned potential. Such a start led DFT to the given form of [the surface with 1 H on its In atom and 1 F fewer] and [the surface without its In atom and 3 F]. This record's counts and times leave out that ranking, and the starts that weren't kept. Molecules' shapes and spins were searched with the learned potential OrbMol-v2. DFT relaxed the lowest one or few of each, and its own lowest is given. A lower form may exist.", "crystal": "The bulk crystal is InF₃ in the space group R-3c, relaxed in r²SCAN+rVV10, with a 5×5×5 mesh of k-points."}, "known_errors": ["This sort missed our check against the temperatures at which chlorosilanes and TiCl₄ begin to etch fluoride powders, which tests only an order. Over 17 cases, the energy of an atom's whole removal from one flat face in r²SCAN+rVV10 put 28 of 38 like pairs (74%) in the measured order, where the mark was 75% and chance gives 50%. Those cases rest on seven slabs, and no other ligand or sort of surface was tested.", "A search with twice the effort and another seed led DFT to a form of one of the changed surfaces over 0.1 eV lower in 11 of 46 repeated cases (by up to 1.33 eV). Those repeats were made without any deeper search. On halides, slabs with 1.5 to 2.1 times the atoms changed 12 cases' energies by 0.076 eV on average (2.1% of their mean size), and by at most 0.22. VASP, on the same structures and where it found the same total moments, changed 26 cases' energies by 0.035 eV on average (1.3% of their mean size), and by at most 0.18. A finer k-mesh changed 24 cases' energies by 0.007 eV on average (0.2% of their mean size), and by at most 0.08.", "With two or more ligands on the atom, one search alone can miss a far lower form. ", "Molecules and crystals passed our check of the changes between like cases, against measured or tabulated enthalpies, which include the vibrations that these energies lack. r²SCAN+rVV10's mean errors, with their shares of the enthalpies' mean size, were 0.17 eV (5%) for 19 sublimations of halides, 0.10 eV (9%) for 13 gaseous dimers and adducts, 0.31 eV (33%) for 9 gas reactions that each exchange two to four F for Cl (half of it from InF₃ alone) and 0.33 eV (35%) for 4 reactions that form gaseous acetylacetonates. In the first two groups its values mostly lie above the enthalpies. On r²SCAN+rVV10's structures the four shares were 4, 8, 50 and 52% in HSE06-D3(BJ); 11, 10, 39 and 46% in rev-vdW-DF2; 43, 42, 41 and 53% in RPBE; 4, 5, 35 and 24% in ωB97M-V.", "Energies are electronic ones, extrapolated to no smearing, with no zero-point, thermal or entropy terms and no spin–orbit coupling. They hold for this slab and coverage, and the slab's size wasn't varied for this case.", "These are differences between minima. No barrier was calculated, nor any decomposition of the ligands, and each gas is the one written molecule, though some would condense or form larger ones."], "values": [{"quantity": "energy to take up the last ligand from its acid", "definition": "[the surface with 1 H on its In atom and 1 F fewer] + H₂ → [the surface with 2 H on its In atom and 2 F fewer] + HF", "eV": {"r²SCAN+rVV10": 1.07, "HSE06-D3(BJ)": 0.81, "rev-vdW-DF2": 0.82, "RPBE": 0.76, "ωB97M-V": 0.93}, "agreement": "The 4 methods with dispersion agree on the sign, and span 0.26 eV, or 24% of r²SCAN+rVV10's value. RPBE, without dispersion, has the same sign as r²SCAN+rVV10."}, {"quantity": "energy for the atom to leave with its ligands", "definition": "[the surface with 2 H on its In atom and 2 F fewer] → [the surface without its In atom and 3 F] + InH₂F", "eV": {"r²SCAN+rVV10": 3.1, "HSE06-D3(BJ)": 2.89, "rev-vdW-DF2": 2.54, "RPBE": 1.45, "ωB97M-V": 2.94}, "agreement": "The 4 methods with dispersion agree on the sign, and span 0.56 eV, or 18% of r²SCAN+rVV10's value. RPBE, without dispersion, has the same sign as r²SCAN+rVV10."}, {"quantity": "energy for the atom to leave as its plain halide", "definition": "[the starting surface] → [the surface without its In atom and 3 F] + InF₃", "eV": {"r²SCAN+rVV10": 4.86, "HSE06-D3(BJ)": 4.41, "rev-vdW-DF2": 3.85, "RPBE": 2.49, "ωB97M-V": 4.68}, "agreement": "The 4 methods with dispersion agree on the sign, and span 1.01 eV, or 21% of r²SCAN+rVV10's value. RPBE, without dispersion, has the same sign as r²SCAN+rVV10."}, {"quantity": "energy of the whole removal from this site", "definition": "[the starting surface] + 2 H₂ → [the surface without its In atom and 3 F] + InH₂F + 2 HF", "eV": {"r²SCAN+rVV10": 5.43, "HSE06-D3(BJ)": 4.64, "rev-vdW-DF2": 4.35, "RPBE": 2.95, "ωB97M-V": 5.03}, "agreement": "The 4 methods with dispersion agree on the sign, and span 1.08 eV, or 20% of r²SCAN+rVV10's value. RPBE, without dispersion, has the same sign as r²SCAN+rVV10."}, {"quantity": "energy of the whole removal from the bulk crystal", "definition": "[one In atom's share of the bulk crystal] + 2 H₂ → InH₂F + 2 HF", "eV": {"r²SCAN+rVV10": 4.24, "HSE06-D3(BJ)": 3.56, "rev-vdW-DF2": 3.44, "RPBE": 2.41, "ωB97M-V": 3.86}, "agreement": "The 4 methods with dispersion agree on the sign, and span 0.80 eV, or 19% of r²SCAN+rVV10's value. RPBE, without dispersion, has the same sign as r²SCAN+rVV10."}, {"quantity": "dimerisation energy of the product", "definition": "2 InH₂F → (InH₂F)₂", "eV": {"r²SCAN+rVV10": -2.16, "HSE06-D3(BJ)": -1.95, "rev-vdW-DF2": -1.83, "RPBE": -1.49, "ωB97M-V": -2.06}, "agreement": "The 4 methods with dispersion agree on the sign, and span 0.33 eV, or 15% of r²SCAN+rVV10's value. RPBE, without dispersion, has the same sign as r²SCAN+rVV10."}, {"quantity": "energy to take up the last ligand from another reagent", "definition": "[the surface with 1 H on its In atom and 1 F fewer] + SiH₄ → [the surface with 2 H on its In atom and 2 F fewer] + SiH₃F", "eV": {"r²SCAN+rVV10": -0.09, "HSE06-D3(BJ)": -0.19, "rev-vdW-DF2": -0.28, "RPBE": -0.21, "ωB97M-V": -0.18}, "agreement": "The 4 methods with dispersion agree on the sign, and span 0.19 eV. RPBE, without dispersion, has the same sign as r²SCAN+rVV10."}, {"quantity": "energy of the whole removal from this site by that reagent", "definition": "[the starting surface] + 2 SiH₄ → [the surface without its In atom and 3 F] + InH₂F + 2 SiH₃F", "eV": {"r²SCAN+rVV10": 3.12, "HSE06-D3(BJ)": 2.65, "rev-vdW-DF2": 2.15, "RPBE": 1.01, "ωB97M-V": 2.82}, "agreement": "The 4 methods with dispersion agree on the sign, and span 0.97 eV, or 31% of r²SCAN+rVV10's value. RPBE, without dispersion, has the same sign as r²SCAN+rVV10."}], "notes": ["In the search for the surface with 1 H on its In atom and 1 F fewer, the learned potential met a form 1.36 eV below the given one, in which a ligand broke up or bonded to another atom than a metal's, and which DFT didn't calculate. That form was passed over, so the state may be metastable.", "With 1 H, 1 H lies under the surface, and no way there was calculated. So that state's energy isn't that of binding on top.", "In the search for the surface with 2 H on its In atom and 2 F fewer, the learned potential met a form 1.79 eV below its own lowest, in which a ligand broke up or bonded to another atom than a metal's, and which DFT didn't calculate. That form was passed over, so the state may be metastable.", "With 2 H, a ligand is mainly bonded to a neighbouring In atom."], "states": {"about": "All of these are r²SCAN+rVV10's, unless a key names another method. An atom's number is its place in the cell, and a bonded neighbour is any atom within about 1.3 times the sum of the covalent radii. A slab's gap and edges are those of the whole thin slab at its k-points, surface states and underside included, so they aren't the material's own. Where a molecule has no bound empty level, its LUMO is a state of its box. The dipole is the whole cell's, and is positive where its positive end is on top. Numbers differ from state to state. Positions are those of the reacting atom, its ligands and their bonded neighbours, or of the atoms around a vacancy, with the vacuum along +z.", "each": [{"state": "the starting surface", "formula": "In₂₄F₇₂", "bonded_neighbours_Å": {"In22": "F41 2.08, F42 2.08, F74 2.09, F86 2.09, F88 2.10, F91 2.13"}, "bonds_that_tie_it_to_the_surface_Å": {"In22": [2.08, 2.08, 2.09, 2.09, 2.1, 2.13]}, "bader_charges_e": {"In22": 2.23}, "gap_eV": {"r²SCAN+rVV10": 4.75, "HSE06-D3(BJ)": 6.19}, "band_edges_from_the_vacuum_eV": {"r²SCAN+rVV10": {"highest_filled": -9.62, "lowest_empty": -4.87}, "HSE06-D3(BJ)": {"highest_filled": -10.73, "lowest_empty": -4.55}}, "dipole_e_Å": -0.01, "positions_Å": "In22 2.01 -0.08 14.93; F41 0.46 1.10 15.64; F42 1.37 0.62 13.08; F74 3.32 1.38 15.64; F86 3.42 -1.03 13.72; F88 0.45 -1.48 14.90; F91 3.22 -1.28 16.20"}, {"state": "the surface with 1 H on its In atom and 1 F fewer", "formula": "In₂₄HF₇₁", "other_starts_relaxed_by_dft_lie_higher_by_eV": [0.08, 0.1, 0.1, 0.43], "bonded_neighbours_Å": {"In22": "H96 1.89, F41 2.09, F42 2.10, F74 2.10, F87 2.11, F90 2.15"}, "bonds_that_tie_it_to_the_surface_Å": {"In22": [2.09, 2.1, 2.1, 2.11, 2.15]}, "ligands'_bonds_to_metal_atoms_Å": ["H: H96–In22 1.89, H96–In24 1.92"], "rise_from_its_starting_place_Å": -0.01, "bader_charges_e": {"In22": 2.09, "H96": -0.4}, "gap_eV": {"r²SCAN+rVV10": 3.72, "HSE06-D3(BJ)": 4.73}, "dipole_e_Å": -0.11}, {"state": "the surface with 2 H on its In atom and 2 F fewer", "formula": "In₂₄H₂F₇₀", "other_starts_relaxed_by_dft_lie_higher_by_eV": [0.2, 0.34], "bonded_neighbours_Å": {"In22": "H96 1.70, F85 2.09, F41 2.09, F87 2.16, F73 2.19"}, "bonds_that_tie_it_to_the_surface_Å": {"In22": [2.09, 2.09, 2.16, 2.19]}, "ligands'_bonds_to_metal_atoms_Å": ["H: H95–In22 2.23, H95–In24 1.71", "H: H96–In22 1.70"], "rise_from_its_starting_place_Å": 0.32, "bader_charges_e": {"In22": 1.82, "H95": -0.33, "H96": -0.29, "sum over the ligands": -0.62}, "gap_eV": {"r²SCAN+rVV10": 3.25, "HSE06-D3(BJ)": 4.13}, "band_edges_from_the_vacuum_eV": {"r²SCAN+rVV10": {"highest_filled": -8.04, "lowest_empty": -4.79}, "HSE06-D3(BJ)": {"highest_filled": -8.59, "lowest_empty": -4.46}}, "dipole_e_Å": -0.03, "positions_Å": "In22 1.76 -0.09 15.25; In24 4.43 -2.52 14.66; F41 1.66 0.44 13.23; F73 3.25 1.47 15.58; F85 0.11 1.15 15.57; F87 0.25 -1.46 14.53; H95 3.62 -1.02 14.44; H96 2.03 -0.83 16.76"}, {"state": "H₂", "formula": "H₂", "bonded_neighbours_Å": {"H1": "H2 0.74"}, "bader_charges_e": {"H1": 0.0, "H2": 0.0}}, {"state": "HF", "formula": "HF", "bonded_neighbours_Å": {"H1": "F2 0.92"}, "bader_charges_e": {"H1": 0.72, "F2": -0.72}}, {"state": "the surface without its In atom and 3 F", "formula": "In₂₃F₆₉", "other_starts_relaxed_by_dft_lie_higher_by_eV": [0.22, 0.49, 0.71, 0.75], "bonded_neighbours_Å": {"F41": "In21 2.05, In8 2.10", "In21": "F40 1.93, F34 2.05, F41 2.05, F81 2.09, F69 2.09", "F40": "In21 1.93", "F84": "In9 2.07, In23 2.17", "F72": "In20 2.10, In17 2.14", "In23": "F59 2.07, F75 2.09, F68 2.10, F87 2.10, F74 2.15, F84 2.17", "F87": "In23 2.10, In9 2.14", "In9": "F84 2.07, F77 2.09, F82 2.10, F88 2.10, F43 2.10, F87 2.14"}, "gap_eV": {"r²SCAN+rVV10": 3.93, "HSE06-D3(BJ)": 5.39}, "dipole_e_Å": -0.36, "positions_Å": "In9 -5.19 -0.58 14.92; In21 -0.12 1.24 14.42; In23 -7.16 -3.26 14.96; F40 -0.06 1.31 16.34; F41 1.30 0.51 13.12; F72 3.00 3.24 15.85; F84 -6.94 -1.30 14.07; F87 -6.02 -2.05 16.24"}, {"state": "InH₂F", "formula": "InH₂F", "bonded_neighbours_Å": {"In1": "H2 1.70, H3 1.70, F4 1.96"}, "bader_charges_e": {"In1": 1.35, "H2": -0.3, "H3": -0.3, "F4": -0.75}, "homo_lumo_gap_eV": {"r²SCAN+rVV10": 5.42, "HSE06-D3(BJ)": 6.17}, "positions_Å": "In1 8.07 8.01 7.83; H2 9.13 8.52 6.60; H3 6.89 6.83 8.14; F4 8.28 9.16 9.40"}, {"state": "InF₃", "formula": "InF₃", "bonded_neighbours_Å": {"In1": "F4 1.92, F3 1.92, F2 1.92"}, "bader_charges_e": {"In1": 2.05, "F4": -0.68}}, {"state": "(InH₂F)₂", "formula": "In₂H₄F₂", "bonded_neighbours_Å": {"In1": "H3 1.70, H2 1.70, F8 2.14, F4 2.14", "In5": "H7 1.70, H6 1.70, F8 2.14, F4 2.14"}, "bader_charges_e": {"In1": 1.41, "In5": 1.41, "H7": -0.32, "F8": -0.78}}, {"state": "SiH₄", "formula": "SiH₄", "bonded_neighbours_Å": {"Si1": "H2 1.48, H4 1.48, H3 1.48, H5 1.48"}, "bader_charges_e": {"Si1": 2.77, "H5": -0.69}}, {"state": "SiH₃F", "formula": "SiH₃F", "bonded_neighbours_Å": {"Si1": "H3 1.48, H2 1.48, H4 1.48, F5 1.60"}, "bader_charges_e": {"Si1": 2.96, "H4": -0.7, "F5": -0.87}}]}, "run_times": ["r²SCAN+rVV10 relaxation in our DFT code, with the learned potential PET-MAD choosing the steps, 19 runs (92 to 96 atoms): 27 to 118 s each on 16 vCPUs (AMD EPYC, AMD EPYC 9755, Intel Xeon).", "r²SCAN+rVV10 single point in our DFT code, with a search for lower electronic states, 19 runs (92 to 96 atoms): 34 to 104 s each on 16 vCPUs (AMD EPYC, AMD EPYC 9755, Intel Xeon).", "search for low forms with the learned potential PET-MAD and D3(BJ), 7 runs (92 to 96 atoms): 698 to 2,979 s each on 16 vCPUs (AMD EPYC, Intel Xeon).", "search for low forms with the learned potential PET-MAD and D3(BJ) (96 atoms): 1,426 s on 32 vCPUs (AMD EPYC).", "rev-vdW-DF2 single point in our DFT code, with a search for lower electronic states, 5 runs (92 to 96 atoms): 29 to 110 s each on 16 vCPUs (AMD EPYC, AMD EPYC 9755).", "RPBE single point in our DFT code, with a search for lower electronic states, 5 runs (92 to 96 atoms): 19 to 55 s each on 16 vCPUs (AMD EPYC, AMD EPYC 9755, Intel Xeon).", "HSE06-D3(BJ) single point in our DFT code, with a search for lower electronic states, 2 runs (92 to 96 atoms): 15 s each on one H200.", "ωB97M-V single point in our DFT code, with a search for lower electronic states, 2 runs (92 to 96 atoms): 20 to 52 s each on one H200.", "HSE06-D3(BJ) single point in our DFT code, with a search for lower electronic states, 2 runs (92 to 96 atoms): 12 to 13 s each on one H100.", "ωB97M-V single point in our DFT code, with a search for lower electronic states, 2 runs (92 to 96 atoms): 25 to 27 s each on one H100.", "HSE06-D3(BJ) single point in our DFT code, with a search for lower electronic states (96 atoms): 272 s on 16 vCPUs (Intel Xeon).", "ωB97M-V single point in our DFT code, with a search for lower electronic states (96 atoms): 820 s on 16 vCPUs (Intel Xeon).", "search for a molecule's low forms with the learned potential OrbMol-v2, 7 runs (2 to 7 atoms): 13 to 39 s each on 8 vCPUs (AMD EPYC).", "r²SCAN+rVV10 relaxation of a molecule in our DFT code, with the learned potential OrbMol-v2 choosing the steps, 7 runs (2 to 8 atoms): 10 to 37 s each on 16 vCPUs (AMD EPYC).", "r²SCAN+rVV10 single point of a molecule in our DFT code, with a search for lower electronic states, 7 runs (2 to 8 atoms): 32 to 127 s each on 8 vCPUs (AMD EPYC, Intel Xeon).", "rev-vdW-DF2 single point of a molecule in our DFT code, with a search for lower electronic states, 7 runs (2 to 8 atoms): 16 to 47 s each on 8 vCPUs (AMD EPYC).", "RPBE single point of a molecule in our DFT code, with a search for lower electronic states, 7 runs (2 to 8 atoms): 8 to 47 s each on 8 vCPUs (AMD EPYC, Intel Xeon).", "HSE06-D3(BJ) single point of a molecule in our DFT code, with a search for lower electronic states, 6 runs (2 to 5 atoms): 19 to 42 s each on 8 vCPUs (AMD EPYC).", "ωB97M-V single point of a molecule in our DFT code, with a search for lower electronic states, 6 runs (2 to 5 atoms): 58 to 215 s each on 8 vCPUs (AMD EPYC).", "HSE06-D3(BJ) single point of a molecule in our DFT code, with a search for lower electronic states (8 atoms): 9 s on one H200.", "ωB97M-V single point of a molecule in our DFT code, with a search for lower electronic states (8 atoms): 19 s on one H200.", "r²SCAN+rVV10 single point of the bulk crystal in our DFT code, with a search for lower electronic states (8 atoms): 4 s on 16 vCPUs (AMD EPYC).", "rev-vdW-DF2 single point of the bulk crystal in our DFT code, with a search for lower electronic states (8 atoms): 5 s on 16 vCPUs (AMD EPYC).", "RPBE single point of the bulk crystal in our DFT code, with a search for lower electronic states (8 atoms): 4 s on 16 vCPUs (AMD EPYC).", "HSE06-D3(BJ) single point of the bulk crystal in our DFT code, with a search for lower electronic states (8 atoms): 83 s on 16 vCPUs (AMD EPYC).", "ωB97M-V single point of the bulk crystal in our DFT code, with a search for lower electronic states (8 atoms): 22 s on one H200."]}